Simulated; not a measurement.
{"formula": "Lu2TiO5", "space_group": "Cmcm", "property": "Seebeck coefficient against doping and temperature", "of": {"carriers": "holes"}, "method": {"name": "Boltzmann equation at a constant relaxation time, on r²SCAN's bands with spin–orbit coupling", "program": "The DFT code and BoltzTraP2 26.3.1", "known_error": "In our only tests with gaps over 1 eV in r²SCAN, on three oxides and TiCoSb, whose gaps reach 2.2 eV, it fell short of all 14 measured coefficients, typically by a third. Our checks add no k-points between the lines that a note describes, so a value can occasionally be off by several times what they show, above all where many bands cross near an edge, as in a supercell."}, "notes": ["r²SCAN puts lutetium's filled 4f level too high, which may make the holes too heavy. In our tests on 66 wide-gap oxides of Lu, their conductivity mass in r²SCAN was typically 1.5 times that on HSE06's bands, and in 20 it was over twice that.", "Each mass is that of one parabolic band with as many holes and the same conductivity or Seebeck coefficient.", "The values without an axis are for grains of all orientations side by side.", "While one sign of carrier conducts, the coefficient depends on how the relaxation time changes with energy, and not on its length. The second set of values has scattering in proportion to the density of states, which in doped crystals missed measurements by more, nearly always falling short, and sometimes had the wrong sign.", "The highest power factor is sought among the dopings of 10¹⁷ to 10²¹ per cm³ that give the coefficient the carriers' own sign, and leave the Fermi level within 0.5 eV of the gap.", "Doping only moves the Fermi level in the static crystal's bands, which is crude at 10²¹ per cm³. Phonon drag and polarons are left out, and whether the crystal can be so doped or so heated isn't calculated.", "The remaining notes are on the crystal's structure and ground state.", "In a wide-gap oxide of Ti, V, Nb, Ta, Mo or W, the gap in r²SCAN is typically 0 to 15% below the measured edge of absorption, by our tests."], "caution": "The crystal's structure or ground state is in some doubt; see the notes after the results.", "structure": {"cell": {"a": 4.001, "b": 10.754, "c": 10.31}, "sites": [["Lu", "8f", 0, 0.1428, 0.0691], ["Ti", "4c", 0, 0.8278, 0.25], ["O", "4c", 0, 0.2734, 0.25], ["O", "8f", 0, 0.0501, 0.6226], ["O", "8f", 0, 0.292, 0.5904]], "relaxed_in": "r²SCAN", "starting_structure": "a calculated one from the Materials Project"}, "values": {"net_doping_per_cm3": [1e+18, 1e+19, 1e+20, 1e+21], "seebeck_coefficient_microvolt_per_K": {"300 K": [637, 439, 246, 82], "600 K": [722, 524, 327, 139], "900 K": [774, 576, 378, 185]}, "seebeck_coefficient_with_scattering_by_density_of_states_microvolt_per_K": {"300 K": [581, 384, 192, 31], "600 K": [665, 467, 270, 81], "900 K": [720, 522, 324, 128]}, "seebeck_coefficient_by_axis_microvolt_per_K": {"a": {"300 K": [638, 440, 247, 84], "600 K": [722, 524, 326, 138], "900 K": [775, 576, 378, 185]}, "b": {"300 K": [637, 439, 246, 84], "600 K": [722, 524, 326, 139], "900 K": [771, 573, 375, 181]}, "c": {"300 K": [636, 438, 245, 79], "600 K": [722, 524, 327, 141], "900 K": [776, 577, 379, 187]}}, "conductivity_over_relaxation_time_1e18_per_ohm_m_s": {"300 K": [0.013, 0.13, 1.2, 9.8], "600 K": [0.0085, 0.085, 0.83, 6.7], "900 K": [0.0052, 0.052, 0.51, 4.4]}, "conductivity_over_relaxation_time_by_axis_1e18_per_ohm_m_s": {"a": {"300 K": [0.012, 0.12, 1.2, 9.6], "600 K": [0.0083, 0.083, 0.81, 6.5], "900 K": [0.0051, 0.051, 0.5, 4.2]}, "b": {"300 K": [0.0099, 0.098, 0.96, 7.6], "600 K": [0.0066, 0.066, 0.65, 5.2], "900 K": [0.004, 0.04, 0.4, 3.4]}, "c": {"300 K": [0.016, 0.16, 1.6, 12], "600 K": [0.011, 0.11, 1.0, 8.3], "900 K": [0.0066, 0.066, 0.65, 5.5]}}, "fermi_level_below_the_valence_band_top_eV": {"300 K": [-0.13, -0.07, 0.0, 0.09], "600 K": [-0.32, -0.21, -0.08, 0.06], "900 K": [-0.55, -0.38, -0.2, -0.01]}, "conductivity_mass_in_electron_masses": {"300 K": [2.2, 2.2, 2.3, 2.9], "600 K": [3.3, 3.3, 3.4, 4.2], "900 K": [5.4, 5.4, 5.5, 6.4]}, "seebeck_mass_in_electron_masses": {"300 K": [3.0, 3.0, 3.0, 2.9], "600 K": [2.9, 2.9, 2.9, 2.7], "900 K": [2.9, 2.9, 2.9, 2.8]}, "highest_power_factor_over_relaxation_time_1e10_W_per_m_K2_s": {"300 K": 9.2, "600 K": 14, "900 K": 15}, "doping_at_that_power_factor_per_cm3": {"300 K": 3e+20, "600 K": 6e+20, "900 K": 9e+20}, "seebeck_coefficient_at_that_power_factor_microvolt_per_K": {"300 K": 157, "600 K": 184, "900 K": 191}, "gap_of_these_bands_eV": 3.23}, "ground_state": {"method": "r²SCAN", "program": "dft", "energy_above_hull_meV_per_atom": 64, "magnetic_order": "none"}, "notes_on_the_results": {"notes": ["The bands have a gap of 3.23 eV, against a gap of 3.34 eV without spin–orbit coupling.", "Within 0.3 eV of their top, the valence bands have maxima at a point near k = (0.31, 0, 0) (2 valleys), at Γ (one valley, 0.23 eV lower) and at a point near k = (0.32, 0.99, 0) (2 valleys, 0.28 eV lower). Here k is in the reciprocal axes of the conventional cell. Valleys with a barrier of under 15 meV between them count as one. Where two bands cross, the interpolation can make the crossing look like a valley.", "The sums count the calculated bands' states within 1.2 eV of the band edges, with BoltzTraP2's limit on the Fermi function's argument (fd._FD_XMAX) set to 60. For the second set, our script finds the mean squared velocity at each energy in bins of 0.005 meV, on up to eight randomly shifted k-meshes.", "BoltzTraP2 interpolated the bands from 357 k-points that symmetry leaves distinct, and misses further points near the edges by about 3 meV. The crystal's lattice planes lie up to 10.3 Å apart, so each k-point near a band edge was put on a line of 12 across the zone, at right angles to those planes. As a check, the sums were repeated with lines of half as many, and with a Fourier series that is smoother from one line to the next, each time with other random shifts. That changes the given tables of Seebeck coefficients and conductivities by 1% or less, with a coefficient's size taken as at least 86 μV/K and at most 500.", "The remaining notes are on the crystal's structure and ground state.", "The crystal lies 64 meV per atom above another structure of this formula, one from the Materials Project in space group Pnma."]}, "run_times": {"this_property": ["r²SCAN+SOC single point with band energies, 2 runs (16 atoms, 48 k-points): 37 s (bands at 40 k-points) and 51 s (bands at 110 k-points) on 16 vCPUs (Intel Xeon).", "r²SCAN+SOC single point with band energies, 2 runs (16 atoms, 48 k-points): 33 s (bands at 127 k-points) and 76 s (bands at 126 k-points) on 16 vCPUs (Intel Xeon).", "BoltzTraP2, band interpolation and Boltzmann transport, 3 runs (16 atoms, 25 bands): from 22 s to 44 s (both of those: 357 irreducible k-points) on 4 vCPUs (AMD EPYC), summing to 1.8 min.", "BoltzTraP2, band interpolation and search for valleys (16 atoms, 25 bands, 110 irreducible k-points): 2 s on 4 vCPUs (AMD EPYC).", "Together these used 60 vCPU-minutes."]}}